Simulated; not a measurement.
{"formula": "GaSe", "space_group": "R-3m", "property": "refractive index and optical absorption", "method": {"name": "r²SCAN+rVV10 by independent particles, moved to HSE06's gap, without excitons, local fields, phonons or spin–orbit coupling", "program": "dft", "known_error": "In our tests on 54 crystals with direct gaps over 1.2 eV, it missed the refractive index measured below the gap by 3% on average, while Abbe numbers were about a quarter too high, and absorption near the edge was often only half the measured."}, "notes": ["Local fields would lower the index and the absorption most for light polarised perpendicular to its layers. In our tests on four layered semiconductors, that index less the one within the layers was 0.2 to 0.6 too high, so a large birefringence may be half the real one, and a small one many times too small or of the wrong sign.", "The onsets share the error of HSE06's gap. In our tests on 150 semiconductors to which it gave 1 to 4 eV, HSE06 missed the measured gap by 0.3 eV on average, and was up to about 1 eV too narrow in ionic ones.", "Coordinates of k are in the reciprocal axes of the conventional cell.", "The remaining notes are on the crystal's structure and ground state.", "The gap in r²SCAN+rVV10 is typically 20 to 30% too narrow, by our tests."], "caution": "Some of these results are doubtful; see the notes after them.", "values": {"refractive_index_at_long_wavelengths": 2.67, "electronic_permittivity": 7.15, "refractive_index_at_589_nm": 2.89, "refractive_index_at_589_nm_by_polarisation": {"across c": 2.88, "along c": 2.92}, "birefringence_at_long_wavelengths": 0.025, "birefringence_at_589_nm": 0.037, "abbe_number": null, "onset_of_direct_absorption_at_1_per_μm_eV": 1.94, "onset_above_band_gap_eV": 0.24, "onset_of_direct_absorption_at_10_per_μm_eV": 3.26, "direct_absorption_at_589_nm_per_μm": 1.2, "efficiency_of_an_ideal_solar_cell_0.5_μm_thick_by_direct_absorption_percent": 20.2}, "measured": ["Measured on GaSe (phase not stated): electronic permittivity 7 (single crystal, optical dielectric constant).", "Measured on GaSe (phase not stated): electronic permittivity 6.55.", "Measured on GaSe (phase not stated): refractive index 2.6 (mid-infrared).", "Measured on GaSe (phase not stated): refractive index 2.8768 (at 1060 nm, in the basal plane).", "Measured on GaSe (phase not stated): refractive index 2.72 (single crystal, at 694 nm, along c, 293 K).", "Measured on GaSe (phase not stated): refractive index 3 (at 514 nm).", "Measured on GaSe (phase not stated): refractive index 2.81 (single crystal, at 10600 nm, in the basal plane, 293 K).", "Measured on GaSe (phase not stated): refractive index 2.46 (single crystal, at 5300 nm, along c, 293 K).", "Measured on GaSe (phase not stated): refractive index 2.75 (single crystal, at 1547 nm).", "Measured on GaSe (phase not stated): refractive index 2.541 (at 1150 nm, along c).", "Measured on GaSe (phase not stated): size of the birefringence 0.373 (single crystal, negative uniaxial).", "Measured on GaSe (hexagonal, P-6m2): size of the birefringence 0.34 (approximate)."], "structure": {"cell": {"a": 3.765, "c": 24.049}, "sites": [["Ga", "6c", 0, 0, 0.0504], ["Se", "6c", 0, 0, 0.235]], "relaxed_in": "r²SCAN+rVV10", "starting_structure": "a calculated one from the Alexandria database"}, "ground_state": {"method": "r²SCAN+rVV10", "program": "dft", "energy_above_hull_meV_per_atom": 0, "magnetic_order": "none"}, "notes_on_the_results": {"notes": ["Every transition is moved up by 0.42 eV, which makes the least direct gap 1.70 eV, as in HSE06. That is also its band gap.", "The transition across r²SCAN+rVV10's least direct gap, at the zone-boundary point k = (0, 0, 1.5), is allowed: its Kane energy 2|p|²/m is 2.72 eV, as a mean over polarisations (0.00 across c and 8.2 along c).", "Some polarisation reaches 1 per μm at 1.73 eV, and at 3.07 eV all of them do, a spread of 1.34 eV. By axis, it is first reached at 3.07 eV across c and 1.73 eV along c.", "Up to 9 eV, the mean ε₂, smoothed, has peaks of 17 at 5.6 eV and 7.1 at 7.6 eV.", "Light of 589 nm lies above the direct gap, so the index there is the real part of a complex one, which we haven't tested and which can change fast with the wavelength. The mean index rises by 0.1332 from 656 to 486 nm, for an Abbe number of 14.2, which doesn't count, since the crystal absorbs at or near those wavelengths.", "Sunlight (AM1.5G) offers 22.4 mA/cm² above the band gap of 1.70 eV, of which a film 500 nm thick on a mirror, with no reflection at its front, absorbs 15.8. With only the radiative loss of a perfect absorber with that gap, a film's efficiency would be 20.2%."]}, "run_times": {"this_property": ["HSE06 single point with band energies (4 atoms, 196 k-points, bands at 4 k-points): 18 s on 16 vCPUs (AMD EPYC).", "r²SCAN+rVV10 single point with independent-particle optics, 2 runs (4 atoms, 200 k-points): 8 s (1 k-point for the optics, 7 empty bands) and 47 s (19 empty bands) on 4 vCPUs (AMD EPYC).", "Together these used 8.5 vCPU-minutes."]}}